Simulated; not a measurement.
{"formula": "SiO2", "space_group": "C2/c", "property": "Seebeck coefficient against doping and temperature", "of": {"carriers": "holes"}, "method": {"name": "Boltzmann equation at a constant relaxation time, on r²SCAN's bands with spin–orbit coupling", "program": "The DFT code and BoltzTraP2 26.3.1", "known_error": "In our only tests with gaps over 1 eV in r²SCAN, on three oxides and TiCoSb, whose gaps reach 2.2 eV, it fell short of all 14 measured coefficients, typically by a third."}, "notes": ["BoltzTraP2 interpolated the bands from 153 k-points that symmetry leaves distinct, and misses further points near the edges by about 1 meV.", "Each mass is that of one parabolic band with as many holes and the same conductivity or Seebeck coefficient.", "The values without an axis are for grains of all orientations side by side. In so low a symmetry the axes are the conductivity's principal ones, which are found anew at each doping and temperature.", "While one sign of carrier conducts, the coefficient depends on how the relaxation time changes with energy, and not on its length. The second set of values has scattering in proportion to the density of states, which in doped crystals missed measurements by more, nearly always falling short, and sometimes had the wrong sign.", "Doping only moves the Fermi level in the static crystal's bands, which is crude at 10²¹ per cm³. Phonon drag and polarons are left out, and whether the crystal can be so doped or so heated isn't calculated.", "The remaining notes are on the crystal's structure and ground state.", "The measured crystal that matches it was made under high pressure, and may be only metastable at normal pressure.", "A real form can lie above another if it is made at high pressure or temperature. DFT can also misrank two forms, as r²SCAN puts rutile above anatase, and hcp Co above bcc.", "The gap in r²SCAN is typically 20 to 30% too narrow, by our tests."], "caution": "Some of these results are doubtful; see the notes after them.", "values": {"net_doping_per_cm3": [1e+18, 1e+19, 1e+20, 1e+21], "seebeck_coefficient_microvolt_per_K": {"300 K": [679, 481, 286, 122], "600 K": [778, 580, 383, 195], "900 K": [829, 631, 433, 239]}, "seebeck_coefficient_with_scattering_by_density_of_states_microvolt_per_K": {"300 K": [614, 416, 221, 50], "600 K": [704, 506, 309, 122], "900 K": [764, 566, 368, 176]}, "seebeck_coefficient_by_axis_microvolt_per_K": {"best conducting": {"300 K": [680, 482, 288, 125], "600 K": [778, 580, 383, 194], "900 K": [825, 626, 428, 233]}, "second": {"300 K": [666, 468, 273, 104], "600 K": [758, 560, 363, 175], "900 K": [811, 613, 415, 222]}, "third": {"300 K": [706, 508, 314, 150], "600 K": [814, 616, 419, 229], "900 K": [865, 667, 469, 274]}}, "conductivity_over_relaxation_time_1e18_per_ohm_m_s": {"300 K": [0.0078, 0.078, 0.77, 6.8], "600 K": [0.0057, 0.057, 0.56, 5.0], "900 K": [0.0042, 0.042, 0.41, 3.8]}, "conductivity_over_relaxation_time_by_axis_1e18_per_ohm_m_s": {"best conducting": {"300 K": [0.012, 0.12, 1.2, 11], "600 K": [0.0089, 0.089, 0.88, 7.9], "900 K": [0.0064, 0.064, 0.64, 5.9]}, "second": {"300 K": [0.0083, 0.082, 0.81, 6.5], "600 K": [0.0052, 0.052, 0.51, 4.3], "900 K": [0.0035, 0.035, 0.34, 3.1]}, "third": {"300 K": [0.0031, 0.031, 0.32, 3.3], "600 K": [0.0029, 0.029, 0.29, 2.9], "900 K": [0.0026, 0.026, 0.26, 2.5]}}, "fermi_level_below_the_valence_band_top_eV": {"300 K": [-0.14, -0.08, -0.02, 0.07], "600 K": [-0.35, -0.23, -0.11, 0.02], "900 K": [-0.58, -0.4, -0.23, -0.04]}, "conductivity_mass_in_electron_masses": {"300 K": [3.6, 3.6, 3.6, 4.1], "600 K": [5.0, 5.0, 5.0, 5.6], "900 K": [6.8, 6.8, 6.8, 7.3]}, "seebeck_mass_in_electron_masses": {"300 K": [4.2, 4.2, 4.2, 4.6], "600 K": [4.5, 4.5, 4.6, 4.6], "900 K": [4.5, 4.5, 4.5, 4.5]}, "highest_power_factor_over_relaxation_time_1e10_W_per_m_K2_s": {"300 K": 10, "600 K": 19, "900 K": 22}, "doping_at_that_power_factor_per_cm3": {"300 K": 9e+20, "600 K": 1e+21, "900 K": 1e+21}, "seebeck_coefficient_at_that_power_factor_microvolt_per_K": {"300 K": 131, "600 K": 195, "900 K": 239}, "gap_of_these_bands_eV": 6.53}, "structure": {"cell": {"a": 7.148, "b": 12.396, "c": 7.134, "beta": 119.56}, "sites": [["Si", "8f", 0.1822, 0.1415, 0.0725], ["Si", "8f", 0.216, 0.4081, 0.4588], ["O", "4c", 0.25, 0.25, 0], ["O", "4e", 0, 0.3659, 0.25], ["O", "8f", 0.0759, 0.1261, 0.5606], ["O", "8f", 0.209, 0.4617, 0.977], ["O", "8f", 0.2343, 0.3536, 0.6721]], "relaxed_in": "r²SCAN", "starting_structure": "a measured one from the Crystallography Open Database"}, "ground_state": {"method": "r²SCAN", "program": "dft", "energy_above_hull_meV_per_atom": 14, "magnetic_order": "none"}, "notes_on_the_results": {"notes": ["The bands have a gap of 6.53 eV, against a gap of 6.53 eV without spin–orbit coupling.", "Within 0.3 eV of their top, the valence bands have maxima at the zone-boundary point k = (0, 1, 0) (one valley), at the zone-boundary point k = (0, 1, 0) (one valley, 0.08 eV lower), at the zone-boundary point k = (0, 1, 0) (one valley, 0.22 eV lower) and at the zone-boundary point k = (0.5, 0.5, 0) (2 valleys, 0.23 eV lower). Here k is in the reciprocal axes of the conventional cell. Valleys with a barrier of under 15 meV between them count as one.", "The highest power factor is sought among the dopings of 10¹⁷ to 10²¹ per cm³ that give the coefficient the carriers' own sign, and leave the Fermi level within 0.5 eV of the gap. At 600 and 900 K it is still rising at one of those limits.", "The remaining notes are on the crystal's structure and ground state.", "The crystal lies 14 meV per atom above another structure of this formula, a measured one (COD 9005017) in space group P3_221."]}, "run_times": {"this_property": ["r²SCAN+SOC single point with band energies, 3 runs (24 atoms, 40 k-points): from 21 s (bands at 42 k-points) to 42 s (bands at 109 k-points) on 16 vCPUs (AMD EPYC), summing to 90 s.", "BoltzTraP2, band interpolation and Boltzmann transport (24 atoms, 12 bands, 153 irreducible k-points): 5 s on 4 vCPUs (Intel Xeon).", "BoltzTraP2, band interpolation and search for valleys (24 atoms, 12 bands, 153 irreducible k-points): 2 s on 4 vCPUs (Intel Xeon).", "Together these used 24 vCPU-minutes."]}}